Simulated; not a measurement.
{"formula": "NaLa2BiO6", "space_group": "P2_1/c", "property": "refractive index and optical absorption", "method": {"name": "r²SCAN by independent particles, moved to HSE06's gap, without excitons, local fields, phonons or spin–orbit coupling", "program": "dft", "known_error": "In our tests on 54 crystals with direct gaps over 1.2 eV, it missed the refractive index measured below the gap by 3% on average, while Abbe numbers were about a quarter too high, and absorption near the edge was often only half the measured."}, "notes": ["If p, d or f levels of Bi form a band edge, spin–orbit coupling mixes them, which can brighten a weak or forbidden transition, though not one that parity forbids. r²SCAN misplaces the f levels of La, so the transitions from or to them are unreliable.", "The onsets share the error of HSE06's gap. In our tests on 150 semiconductors to which it gave 1 to 4 eV, HSE06 missed the measured gap by 0.3 eV on average, and was up to about 1 eV too narrow in ionic ones.", "Coordinates of k are in the reciprocal axes of the conventional cell.", "The remaining notes are on the crystal's structure and ground state.", "The gap in r²SCAN is typically 20 to 30% too narrow, by our tests."], "values": {"refractive_index_at_long_wavelengths": 2.03, "electronic_permittivity": 4.11, "refractive_index_at_589_nm": 2.08, "refractive_index_at_589_nm_by_polarisation": {"at 18° from c": 2.06, "along b": 2.09, "at 16° from a": 2.1}, "birefringence_at_long_wavelengths": 0.043, "birefringence_at_589_nm": 0.044, "abbe_number": 26, "onset_of_direct_absorption_at_1_per_μm_eV": 4.12, "onset_above_band_gap_eV": 0.17, "onset_of_direct_absorption_at_10_per_μm_eV": 4.26, "direct_absorption_at_589_nm_per_μm": 0, "efficiency_of_an_ideal_solar_cell_0.5_μm_thick_by_direct_absorption_percent": 0.0}, "structure": {"cell": {"a": 5.774, "b": 6.088, "c": 10.053, "beta": 123.84}, "sites": [["Na", "2a", 0, 0, 0], ["La", "4e", 0.2261, 0.0606, 0.7467], ["Bi", "2d", 0.5, 0, 0.5], ["O", "4e", 0.1486, 0.1805, 0.4435], ["O", "4e", 0.2508, 0.7136, 0.4253], ["O", "4e", 0.3931, 0.0592, 0.2657]], "relaxed_in": "r²SCAN", "starting_structure": "a calculated one from the Alexandria database"}, "ground_state": {"method": "r²SCAN", "program": "dft", "energy_above_hull_meV_per_atom": 20, "magnetic_order": "none"}, "notes_on_the_results": {"notes": ["Every transition is moved up by 0.94 eV, which makes the least direct gap 4.12 eV, as in HSE06. The band gap in HSE06 is 3.95 eV, and without phonons nothing is absorbed between the two.", "The transition across r²SCAN's least direct gap, at a point near k = (0.13, 0, −0.17), is weak: its Kane energy 2|p|²/m is 0.45 eV, as a mean over polarisations. The first transition at that point whose mean Kane energy is 1 eV or more lies 0.18 eV higher.", "The polarisations' onsets lie close together: their spread, from where one reaches 1 per μm to where all do, is 0.04 eV.", "Up to 11 eV, the mean ε₂, smoothed by 0.1 eV, has peaks of 2.5 at 5.3 eV, 6.9 at 7.5 eV and 5.5 at 8.7 eV."]}, "run_times": {"this_property": ["HSE06 single point with band energies (20 atoms, 36 k-points, bands at 8 k-points): 41 s on 16 vCPUs (Intel Xeon).", "r²SCAN single point with independent-particle optics (20 atoms, 60 k-points, 192 bands, k·p interpolation between the k-points): 2.5 min on 4 vCPUs (Intel Xeon).", "r²SCAN single point with independent-particle optics (20 atoms, 60 k-points, 1 k-point for the optics, 81 empty bands): 39 s on 4 vCPUs (Intel Xeon).", "Together these used 24 vCPU-minutes."]}}